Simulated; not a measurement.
{"formula": "AgBS2", "space_group": "R3c", "property": "point defect", "of": {"defect": "Si on B's site"}, "method": {"name": "HSE06 supercell at one k-point, with the atoms held where r²SCAN left them after a search in PBEsol, and corrected for its size", "program": "VASP 6.6.1, with our DFT code for the band gap and the permittivities, and pydefect 0.10.1 for the correction"}, "notes": ["Charges from +1 to −1 were calculated, in a supercell of 48 atoms whose images lie 10.2 Å apart. There, at one mean-value k-point, away from Γ, VASP relaxed eleven defect structures with PBEsol, and then, with r²SCAN, the best at each charge that the defect held. A relaxation stops, often at its first step in the second functional, once it is predicted to gain under 4 meV more in the first or 8 meV in the second, and that gain is counted. One that runs out of steps may have up to 50 meV left. The size correction (after Kumagai and Oba) uses a static permittivity of 5.0 to 7.4 by axis.", "Only the nearest neighbours are listed, so longer bonds may be left out.", "The remaining notes are on the crystal's structure and ground state.", "r²SCAN puts Cu's and Ag's filled d levels too high, so such a compound's gap is typically 0.6 to 1.1 eV too narrow, and can close."], "caution": "Some of these results are doubtful; see the notes after them.", "structure": {"cell": {"a": 15.517, "c": 7.322}, "sites": [["Ag", "18b", 0.0131, 0.4686, 0], ["B", "18b", 0.021, 0.1208, 0.6265], ["S", "18b", 0.0429, 0.2461, 0.6417], ["S", "18b", 0.131, 0.0229, 0.1217]], "relaxed_in": "r²SCAN", "starting_structure": "a guess, made by putting other elements into another crystal's structure, and relaxing or resizing it with learned potentials"}, "values": {"host_band_gap_eV": 3.04, "stable_charges": [1, -1], "transition_levels": [{"charges": "+1/-1", "above_valence_band_eV": 1.11, "below_conduction_band_eV": 1.92}]}, "ground_state": {"method": "r²SCAN", "program": "our DFT code", "energy_above_hull_meV_per_atom": 0, "magnetic_order": "none"}, "notes_on_the_results": {"notes": ["VASP then ran HSE06 on three of the defect's structures and on the perfect cell, with the atoms held. Those are the states that were stable in r²SCAN or might become so, and the hybrid hasn't tested any other charge. The valence-band top is the perfect cell's highest level, moved by r²SCAN's step from its k-point to the true top, and the gap of 3.0 eV is HSE06's by our DFT code.", "As the Fermi level rises through the gap, the defect's charge goes from +1 to −1. (+1/−1) lies 1.11 eV above the valence-band top and 1.92 eV below the conduction-band bottom. It takes more than one electron at once (negative U), and there the charge 0 lies 0.55 eV higher.", "Counting from the valence-band top, the study from r²SCAN's energies, in the same gap, has (+1/−1) at 1.10 eV.", "At a charge of +1, it has 4 S at 2.06 to 2.38 Å, where B had 3 S at 1.81 Å, and lies 0.6 Å off the site. At a charge of −1, it has 1 B at 2.06 Å and 3 S at 2.12 to 2.18 Å, where B had 3 S at 1.81 Å, and lies 1.1 Å off the site, and one B atom has moved 0.8 Å towards the defect's site.", "HSE06 often makes so wide a gap too narrow, by a few tenths of an eV or, in the widest, by over 2 eV, so levels may lie further from one edge or both than is given, and one just inside the true gap may be missed.", "The remaining notes are on the crystal's structure and ground state.", "Only estimates put some other structures of this formula higher, so one may still be lower. They rest partly on stored DFT results in our DFT code's r²SCAN+rVV10, shifted by a fit to the scale of our DFT code's r²SCAN, and partly on a structure that a learned potential relaxed, and DFT didn't."], "on_the_method": {"known_error": "Twenty donors' levels were 0.13 eV from measured ones on average, but the eight deeper than 0.1 eV were 0.3 off and the worst 1.2."}}, "run_times": {"this_property": ["Our DFT code, r²SCAN single point (24 atoms, 28 k-points): 29 s on 4 vCPUs (Intel Xeon).", "Our DFT code, HSE06 single point with band energies (24 atoms, 28 k-points, bands at 2 k-points): 3.8 min on 16 vCPUs (AMD EPYC).", "Our DFT code, r²SCAN single point with band energies (24 atoms, 54 k-points, bands at 4 k-points): 52 s on 4 vCPUs (Intel Xeon).", "Our DFT code, r²SCAN DFPT Γ-point phonons, permittivity and Born charges with their ground state (24 atoms, 32 k-points, further k-points of its own for the field's response): 95 s on 16 vCPUs (AMD EPYC).", "pydefect, finite-size charge corrections, 14 runs: 2 to 3 s each on 4 vCPUs, summing to 29 s.", "Its runs, timed or not, include those on the perfect crystal, and the semilocal search for the defect's structures."]}}